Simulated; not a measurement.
{"formula": "BaIr3Ge2", "space_group": "P6/mmm", "property": "optical response and colour of a metal", "method": {"name": "r²SCAN", "program": "dft", "known_error": "In our tests on 21 metals, its reflectance near 633 nm missed the measured one by 4 percentage points in the median, but by 19 to 28 in copper, TiN and AuAl₂, and in an earlier test by 38 in VN."}, "notes": ["The spectrum is that of independent particles, without local fields or spin–orbit coupling. The free electrons' damping isn't calculated, but taken as 0.1 eV. The transitions between bands are smeared by 0.1 eV, and their lifetimes, which would smooth peaks and dips, are left out.", "A reflectance is a flat surface's at normal incidence, and the colour is that of its mirror reflection in daylight. They and ε are means over polarisations. The film is free-standing and has that mean ε, and the sunlight is AM1.5G. The sphere is far smaller than the wavelength, and a value for a range is a mean over photon energy. The dip is the lowest clear local minimum from 390 to 750 nm, and its place is only rough.", "The lowest plasmon is taken as the first energy at which ε₁ rises through zero with an ε₂ under 2, or under 5 if that zero is sharp. The strongest peak of energy loss can lie far higher. Over 8 eV ε₁ often grazes zero, so the plasmon can be many eV wide, and another zero could have counted. Its energy hasn't been tested against measurement."], "values": {"unscreened_plasma_energy_of_free_electrons_eV": 5.1, "least_unscreened_plasma_energy_over_polarisations_eV": 2.91, "polarisation_of_plasmon_and_onset": "along c", "lowest_plasmon_eV": 12.26, "interband_onset_eV": null, "reflectance_percent": {"450 nm": 49, "550 nm": 64, "633 nm": 60, "650 nm": 60}, "permittivity_at_633_nm": {"ε1": -1.3, "ε2": 15}, "dip_in_reflectance": {"wavelength_nm": 660, "reflectance_percent": 60}, "interband_ε2": {"0.5 eV": 71, "0.75 eV": 36, "1 eV": 38, "1.25 eV": 21, "1.5 eV": 19, "2 eV": 15, "3 eV": 9.3, "5 eV": 6.1}, "plasmonic_quality_−ε1/ε2_at_633_nm": 0.09, "colour_CIELAB": {"L*": 83, "a*": -5, "b*": 12, "C*": 13}, "sunlight_absorbed_by_an_opaque_piece_percent": 38, "daylight_through_a_10_nm_film_percent": 29, "width_of_hyperbolic_range_eV": 0.0, "absorption_of_a_small_sphere_in_water_um2_per_um3": {"400 to 700 nm": 22, "700 to 1350 nm": 4.1}, "mean_interband_ε2_from_800_to_2500_nm": 35}, "structure": {"cell": {"a": 5.829, "c": 3.75}, "sites": [["Ba", "1a", 0, 0, 0], ["Ir", "3g", 0.5, 0, 0.5], ["Ge", "2c", "1/3", "2/3", 0]], "relaxed_in": "r²SCAN", "starting_structure": "a calculated one from the Alexandria database"}, "ground_state": {"method": "r²SCAN", "program": "dft", "energy_above_hull_meV_per_atom": 90, "magnetic_order": "none"}, "notes_on_the_results": {"notes": ["The free electrons' plasma energy is 5.10 eV (2.9 across c and 7.8 along c). The plasmon is given for light polarised along c, where the crystal conducts best. That polarisation's ε₁ first rises through zero at 3.88 eV, but with an ε₂ of 5.1 that is too damped to count as a plasmon. The lowest zero that is sharp, or has little loss, is the plasmon at 12.26 eV.", "Up to 8 eV, the mean ε₂ of the transitions between bands has a local peak of 8.6 at 6.0 eV. For light polarised along c, the ε₂ of the transitions between bands is already over 1 at 0.3 eV, the lowest energy that is looked at, so no onset is given. A clear window, in which it stays under 1 just above the plasmon, is looked for only where the plasmon lies under 5 eV.", "At 633 nm, by axis, ε is 6.7 + 19i across c and −17 + 7.1i along c. Depending on the polarisation, it reflects 48% across c and 84% along c, a contrast of 36 points.", "Between 0.5 and 5 eV, a small sphere of it in water absorbs with its most prominent peak at 3.80 eV, where its cross-section for each volume is 48 μm² per μm³ and ε is −0.56 + 5.5i for the polarisation that absorbs most. The sphere's plasmon needs ε₁ near −3.5 and a small ε₂.", "From 0.74 eV to 2.16 eV, ε₁ is negative for one polarisation and positive for another, and that is the widest of several such stretches. But to count as hyperbolic it has to be larger in size than ε₂ in both, and no such range is 0.05 eV wide. Within that stretch it comes nearest at 1.96 eV, where ε is 6.7 + 19i across c and −17 + 7.1i along c."]}, "run_times": {"this_property": ["r²SCAN single point with independent-particle optics (6 atoms, 768 k-points, 99 bands, k·p interpolation between the k-points): 57 s on 4 vCPUs (AMD EPYC)."]}}